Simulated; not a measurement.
{"formula": "Co2B", "space_group": "I4/mcm", "property": "dilute substitutional solute", "of": {"solute": "Al"}, "method": {"name": "r²SCAN supercell, relaxed in a fixed cell and corrected for its strain", "program": "dft", "known_error": "In pure non-magnetic metals, plain r²SCAN missed 22 measured heats of solution by 0.13 eV on average and up to 0.5, 32 changes of volume by 0.6 Å³ and up to 3.8, with transition metals' the worst, and 18 bindings with a vacancy by 0.07 eV and up to 0.2, and all three heats at saturation were 0.3 to 0.7 eV too high; no compound was checked; no magnet was checked in this functional."}, "notes": ["One atom of Al took the place of one of Co or B in a ferromagnetic supercell of 96 atoms that repeats every 9.8 Å, and the atoms were relaxed in the fixed cell. Each of two unlike sites was calculated.", "No site between the atoms was calculated. Each relaxation kept its starting symmetry, so a lower form with less would have been missed. Zero-point motion and the entropy of vibrations are left out.", "The remaining notes are on the crystal's structure and ground state.", "r²SCAN puts the magnetic metals Cr, Fe and Co too low in energy beside many of their compounds, so one that has been made can seem unstable, most of all where that element is among its competing phases.", "r²SCAN can give a metal moments that are too large, or that the real one lacks, and can choose the wrong order."], "structure": {"cell": {"a": 4.92, "c": 4.26}, "sites": [["Co", "8h", 0.1689, 0.6689, 0], ["B", "4a", 0, 0, 0.25]], "relaxed_in": "r²SCAN", "starting_structure": "a measured one from the Crystallography Open Database"}, "values": {"replaces": "Co", "heat_of_solution_from_its_element_eV": -0.53, "chemical_potential_of_the_replaced_atom_for_that_heat_from_its_element_eV": 0.0, "heat_of_solution_at_saturation_eV": 0.54, "change_of_volume_Å3_per_solute_atom": 1.9}, "ground_state": {"method": "r²SCAN", "program": "dft", "energy_above_hull_meV_per_atom": 9, "magnetic_order": "ferromagnetic"}, "notes_on_the_results": {"notes": ["Its heat of solution on Co is −0.53 eV, counted from fcc Al (space group Fm-3m), so dissolving it gives off heat. That is for the growth of the host that favours the solute most, with a chemical potential, counted from the element at 0 K, of 0.00 eV for Co, in equilibrium with solid CoB from the Materials Project. It would be 1.14 eV on B, in the growth that favours each. At saturation the heat on Co is 0.54 eV, with chemical potentials, counted from the elements at 0 K, of −1.07 eV for Al and 0.00 eV for Co, in equilibrium with solid CoB from the Materials Project and solid CoAl from the Materials Project. The higher that is, the less dissolves.", "Relaxing moves the nearest atoms: 4 B by 0.13 Å outwards on average; 3 Co by under 0.01 Å on average. By the cell's stress and the host's bulk modulus, each atom of Al would swell the crystal by 1.9 Å³, or 22% of a mean atom's volume. The Al has next to no moment. It changes the crystal's net moment by −3.38 μB."]}, "run_times": {"this_property": ["Choice of a supercell: 2 s on 16 vCPUs (Intel Xeon).", "r²SCAN single point, 4 runs (spin-polarised): from 36 s (6 atoms, 3,200 k-points) to 6.0 min (96 atoms, 200 k-points) on 16 vCPUs (AMD EPYC), summing to 8.3 min.", "r²SCAN single point (96 atoms, 200 k-points, spin-polarised): 8.7 min on 32 vCPUs (AMD EPYC).", "r²SCAN relaxation in a fixed cell, 4 runs (96 atoms, 16 k-points, spin-polarised): from 95 s (4 steps) to 3.1 min (5 steps) on 16 vCPUs, summing to 9.2 min.", "Together these used 9.3 vCPU-hours.", "Its runs, timed or not, include those on the perfect crystal, but not any shared ones behind its elements' energies and its competing phases."]}}